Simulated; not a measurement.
{"formula": "NiMn(SeO4)2", "space_group": "P-3m1", "property": "surface energy and band edges", "of": {"face": "(1 0 -1 2)", "termination": "O, with 2 O at 0.17 Å beneath it as cut"}, "method": {"name": "r²SCAN+U (U = 2.4 eV on Ni and 1.7 eV on Mn) on a slab, with HSE06 for the band edges that are marked so", "program": "dft", "known_error": "Magnets with a gap are untested, and on ten faces of other crystals ionisation energies were on average 0.8 eV too low in r²SCAN and 0.4 eV off in HSE06, and up to 1.7 and 1.1 too low. No slab in those tests had a U."}, "notes": ["The slab was started in the crystal's magnetic order, and no other was tried at the face.", "The band edges are the crystal's own, and leave out the face's states in the gap.", "The moments are sizes, for each element's outermost atoms, however deep those lie. Each is within a sphere whose radius is about 0.4 of its atom's shortest bond, so a change in that bond at the face changes the value by that alone.", "The cut breaks 6.7 Ni–O (2.05 Å) and 3.3 Mn–O (2.29 Å) bonds per nm², for the two new faces together.", "With a U, the d or f electrons at a face may have several states, and no other was sought.", "The slab is bare and stoichiometric. A learned potential (PET-OMat) chose its cut and starting positions, from which r²SCAN+U relaxed it, with its middle held. A reconstruction may have been missed.", "The remaining notes are on the crystal's structure and ground state.", "In our tests on oxides, the gap in r²SCAN with a U missed measured ones by 0.5 eV on average, and was about as often too wide as too narrow.", "r²SCAN+U can choose the wrong magnetic order, or give one to a crystal that really has none."], "caution": "Some of these results are doubtful; see the notes after them.", "values": {"surface_energy_J_per_m2": 0.27, "ionisation_energy_eV": 8.12, "electron_affinity_eV": 5.12, "ionisation_energy_hse06_eV": 8.86, "electron_affinity_hse06_eV": 4.73, "gap_at_face_eV": 2.18, "filled_surface_states_above_valence_top_eV": 0.67, "empty_surface_states_below_conduction_bottom_eV": 0.15, "tensile_surface_stress_averaged_over_directions_N_per_m": 1.1, "outer_atoms_move_out_from_slab_middle_A": {"O": -0.67}, "moment_within_spheres_of_topmost_atoms_μB": {"Ni": 1.68, "Mn": 4.18}, "their_moment_within_spheres_in_the_crystal_μB": {"Ni": 1.73, "Mn": 4.41}}, "structure": {"cell": {"a": 5.355, "c": 6.209}, "sites": [["Ni", "1a", 0, 0, 0], ["Mn", "1b", 0, 0, 0.5], ["Se", "2d", "1/3", "2/3", 0.3024], ["O", "2d", "1/3", "2/3", 0.5616], ["O", "6i", 0.163, 0.837, 0.2223]], "relaxed_in": "r²SCAN+U (U = 2.4 eV on Ni and 1.7 eV on Mn)", "starting_structure": "a calculated one from the Alexandria database", "slab": {"atoms": 144, "thickness_A": 15.5, "surface_cell": {"a": 5.35, "b": 22.32, "gamma": 90.0}}}, "ground_state": {"method": "r²SCAN+U", "program": "dft", "energy_above_hull_meV_per_atom": 136, "magnetic_order": "antiferromagnetic"}, "notes_on_the_results": {"notes": ["Relaxing moves O atoms by up to 1.5 Å, so the values are of a face that has rearranged, and may no longer end as it was cut."]}, "run_times": {"this_property": ["The learned potential PET-OMat, first guess at the structure, which DFT may not use (24 atoms): 9 s on 4 vCPUs (AMD EPYC).", "The learned potential PET-OMat, screening and relaxations of candidate slabs, 4 runs: from 4.1 min (at most 96 atoms, 1 face) to 18 min (at most 96 atoms, 8 faces) on 16 vCPUs, summing to 40 min.", "r²SCAN+U relaxation in a fixed cell, 6 runs (spin-polarised, cell with vacuum): from 32 s (48 atoms, 6 k-points, 6 steps) to 8.4 min (144 atoms, 3 k-points, 8 steps) on 16 vCPUs, summing to 26 min.", "r²SCAN+U single point, 12 runs (spin-polarised): from 12 s (48 atoms, 20 k-points) to 5.1 min (120 atoms, 6 k-points, cell with vacuum) on 16 vCPUs, summing to 20 min.", "r²SCAN+U single point with band energies, 3 runs (spin-polarised, cell with vacuum): from 90 s (72 atoms, 12 k-points, bands at 18 k-points) to 11 min (144 atoms, 4 k-points, bands at 14 k-points) on 16 vCPUs, summing to 21 min.", "r²SCAN+U single point with band energies (24 atoms, 24 k-points, bands at 1 k-point, spin-polarised): 37 s on 4 vCPUs (Intel Xeon).", "HSE06 single point with band energies (24 atoms, 24 k-points, bands at 4 k-points, spin-polarised): 94 s on 16 vCPUs (Intel Xeon).", "HSE06 single point, 3 runs (spin-polarised, cell with vacuum): from 5.2 min (48 atoms, 6 k-points) to 12 min (72 atoms, 4 k-points) on 16 vCPUs, summing to 27 min.", "Together these used 36 vCPU-hours.", "These runs were for 3 cuts of its faces together."]}}